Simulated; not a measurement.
{"formula": "Ag4SnP10", "space_group": "R3m", "property": "Seebeck coefficient against doping and temperature", "of": {"carriers": "holes"}, "method": {"name": "Boltzmann equation at a constant relaxation time, on HSE06's bands with spin–orbit coupling, as our own script fitted them to its levels and r²SCAN's", "program": "The DFT code and BoltzTraP2 26.3.1", "known_error": "In our tests on five undoped semimetals at 300 K, it had the wrong sign in two, and missed the measured coefficients by 8 to 79 μV/K, while it gave another, Fe₂VAl, a false gap of about 1 eV. In later tests with the DFT code on ScAs and WSi₂, whose bands overlap by over 1 eV, it had the right signs, and missed their small coefficients by up to 7 μV/K. Our only test on a doped crystal whose bands overlap by over 0.1 eV in r²SCAN was Cu₃SbSe₄, which is really a semiconductor, and there it missed measured coefficients by up to 370 μV/K."}, "notes": ["BoltzTraP2 interpolated the bands from 128 k-points that symmetry leaves distinct, and misses further points near the edges by about 1 meV.", "The undoped values hang on the gap, and the coefficient above all on the assumption that electrons and holes have the same relaxation time.", "Each mass is that of one parabolic band with as many holes and the same conductivity or Seebeck coefficient. Those are of the holes alone, and count the undoped crystal's own among them.", "The values without an axis are for grains of all orientations side by side.", "While one sign of carrier conducts, the coefficient depends on how the relaxation time changes with energy, and not on its length. The second set of values has scattering in proportion to the density of states, which in doped crystals missed measurements by more, nearly always falling short, and sometimes had the wrong sign.", "Doping only moves the Fermi level in the static crystal's bands, which is crude at 10²¹ per cm³. Phonon drag and polarons are left out, and whether the crystal can be so doped or so heated isn't calculated."], "caution": "Some of these results are doubtful; see the notes after them.", "structure": {"cell": {"a": 7.491, "c": 18.731}, "sites": [["Ag", "3a", 0, 0, 0], ["Ag", "9b", 0.1359, 0.8641, 0.463], ["Sn", "3a", 0, 0, 0.5859], ["P", "3a", 0, 0, 0.1308], ["P", "9b", 0.1544, 0.8456, 0.329], ["P", "9b", 0.1745, 0.8255, 0.8341], ["P", "9b", 0.1746, 0.8254, 0.9504]], "relaxed_in": "r²SCAN", "starting_structure": "a calculated one, made by putting other elements into a structure from the Materials Project or the Crystallography Open Database and relaxing it with the learned potential PET-OMat"}, "values": {"net_doping_per_cm3": [1e+18, 1e+19, 1e+20, 1e+21], "seebeck_coefficient_microvolt_per_K": {"300 K": [0, 128, 55, null], "600 K": [-22, 58, 104, null], "900 K": [-30, 12, 131, null]}, "seebeck_coefficient_with_scattering_by_density_of_states_microvolt_per_K": {"300 K": [-83, 11, 23, null], "600 K": [-87, -65, 37, null], "900 K": [-84, -79, 13, null]}, "seebeck_coefficient_by_axis_microvolt_per_K": {"a": {"300 K": [34, 139, 56, null], "600 K": [13, 90, 105, null], "900 K": [5, 49, 137, null]}, "c": {"300 K": [-100, 63, 54, null], "600 K": [-117, -62, 94, null], "900 K": [-124, -103, 91, null]}}, "conductivity_over_relaxation_time_1e18_per_ohm_m_s": {"300 K": [0.6, 0.93, 6.6, null], "600 K": [1.6, 1.7, 6.3, null], "900 K": [2.9, 2.9, 6.0, null]}, "conductivity_over_relaxation_time_by_axis_1e18_per_ohm_m_s": {"a": {"300 K": [0.68, 1.2, 8.7, null], "600 K": [1.8, 2.0, 8.2, null], "900 K": [3.2, 3.2, 7.9, null]}, "c": {"300 K": [0.45, 0.42, 2.5, null], "600 K": [1.3, 1.0, 2.4, null], "900 K": [2.4, 2.1, 2.4, null]}}, "undoped_seebeck_coefficient_microvolt_per_K": {"300 K": -28, "600 K": -31, "900 K": -34}, "undoped_seebeck_coefficient_with_scattering_by_density_of_states_microvolt_per_K": {"300 K": -89, "600 K": -88, "900 K": -84}, "undoped_seebeck_coefficient_by_axis_microvolt_per_K": {"a": {"300 K": 4, "600 K": 3, "900 K": 0}, "c": {"300 K": -115, "600 K": -121, "900 K": -126}}, "undoped_conductivity_over_relaxation_time_1e18_per_ohm_m_s": {"300 K": 0.61, "600 K": 1.6, "900 K": 2.9}, "undoped_conductivity_over_relaxation_time_by_axis_1e18_per_ohm_m_s": {"a": {"300 K": 0.67, "600 K": 1.8, "900 K": 3.2}, "c": {"300 K": 0.49, "600 K": 1.3, "900 K": 2.4}}, "undoped_carriers_of_each_sign_per_cm3": {"300 K": 2.6e+18, "600 K": 7.7e+18, "900 K": 1.5e+19}, "fermi_level_below_the_valence_band_top_eV": {"300 K": [-0.01, 0.03, 0.18, null], "600 K": [-0.03, 0.0, 0.17, null], "900 K": [-0.05, -0.03, 0.14, null]}, "conductivity_mass_in_electron_masses": {"300 K": [0.35, 0.36, 0.43, null], "600 K": [0.39, 0.39, 0.45, null], "900 K": [0.44, 0.45, 0.49, null]}, "seebeck_mass_in_electron_masses": {"300 K": [0.37, 0.38, 0.4, null], "600 K": [0.39, 0.39, 0.42, null], "900 K": [0.42, 0.42, 0.45, null]}, "highest_power_factor_over_relaxation_time_1e10_W_per_m_K2_s": {"300 K": 2.5, "600 K": 6.8, "900 K": 15}, "doping_at_that_power_factor_per_cm3": {"300 K": 3e+19, "600 K": 1e+20, "900 K": 9e+20}, "seebeck_coefficient_at_that_power_factor_microvolt_per_K": {"300 K": 101, "600 K": 102, "900 K": 71}, "with_a_coefficient_of_at_least_100_microvolt_per_K": {"highest_power_factor_over_relaxation_time_1e10_W_per_m_K2_s": {"900 K": 13}, "doping_at_that_power_factor_per_cm3": {"900 K": 3e+20}, "seebeck_coefficient_at_that_power_factor_microvolt_per_K": {"900 K": 100}}, "gap_of_these_bands_eV": 0.0}, "ground_state": {"method": "r²SCAN", "program": "dft", "energy_above_hull_meV_per_atom": 5, "magnetic_order": "none"}, "notes_on_the_results": {"notes": ["The bands are r²SCAN's, corrected by a fit to HSE06's own levels at 34 k-points. Near the edges the fit misses a point that is left out of it by about 1 meV, on average.", "The bands have next to no gap or overlap, against an overlap of 0.33 eV in r²SCAN with spin–orbit coupling. A narrow gap or an overlap can change much with the method, and these results with it.", "Within 0.3 eV of their top, the valence bands have maxima at Γ (one valley).", "If the real crystal has a gap, even HSE06 may leave it too narrow or closed, since the structure was relaxed without one, which can move the bonds that set it.", "The undoped crystal's own electrons and holes change the coefficient by 10 μV/K or more up to 10¹⁹ per cm³ at 300 K, up to 10¹⁹ at 600 K and up to 10²⁰ at 900 K, and the second set's often at heavier doping and lower temperature too. Those values, of which some even have their sign reversed, hang on the gap, and on giving electrons and holes the same relaxation time.", "A null Seebeck coefficient at one doping is where the Fermi level would lie over 0.5 eV beyond the gap, which wasn't calculated.", "The highest power factor is sought among the dopings of 10¹⁷ to 10²¹ per cm³ that give the coefficient the carriers' own sign, and leave the Fermi level within 0.5 eV of the gap. At 900 K it is still rising at one of those limits. At 900 K its coefficient is under 100 μV/K in size, so the carriers' own conduction of heat would leave a poor thermoelectric."]}, "run_times": {"this_property": ["r²SCAN+SOC single point with band energies, 6 runs (15 atoms, 6×6×6 k-mesh): from 21 s (bands at 27 k-points) to 77 s (bands at 88 k-points) on 16 vCPUs, summing to 4.7 min.", "Gaussian-process model of a hybrid's correction to the bands, 3 runs: 1 to 2 s each on 4 vCPUs (AMD EPYC), summing to 5 s.", "HSE06+SOC single point with band energies, 2 runs (15 atoms, 16 k-points, light settings): 2.8 min (bands at 12 k-points) and 11 min (bands at 18 k-points) on 16 vCPUs.", "BoltzTraP2, band interpolation and Boltzmann transport (15 atoms, 18 bands, 128 irreducible k-points): 6 s on 4 vCPUs (AMD EPYC).", "BoltzTraP2, band interpolation and search for valleys (15 atoms, 18 bands, 128 irreducible k-points): 4 s on 4 vCPUs (AMD EPYC).", "Together these used 4.9 vCPU-hours."]}}